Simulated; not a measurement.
{"formula": "CsAsIF3", "space_group": "C2/m", "property": "spin–orbit splittings at the band edges", "method": {"name": "r²SCAN with spin–orbit coupling", "program": "dft", "known_error": "In our tests on 11 semiconductors with no atom heavier than tellurium, r²SCAN's split-off energies were typically 5% under the measured ones (in Carrier and Wei, arXiv:cond-mat/0403409), while its gaps are usually too narrow, and its spin splittings have had only one test against measurement (Sakano et al., arXiv:1205.3005)."}, "notes": ["The bands, and so the gap, were made self-consistent with spin–orbit coupling, with no atom moved.", "The crystal has an inversion, which with time reversal keeps every level twofold, so no band's spins are split.", "Coordinates of k are in the reciprocal axes of the conventional cell.", "The remaining notes are on the crystal's structure and ground state.", "The gap of a halide in r²SCAN is typically 25 to 35% too narrow, by our tests.", "With spin–orbit coupling a gap in r²SCAN is usually too narrow, so it needn't be nearer the real one than the gap without."], "caution": "The crystal's structure or ground state is in some doubt; see the notes after the results.", "values": {"r²SCAN_gap_without_the_coupling_eV": 3.58, "r²SCAN_gap_with_the_coupling_eV": 3.48, "valence_top_at": "near k = (0, 0.08, 0.5)", "conduction_bottom_at": "zone-boundary point k = (0, 0, 0.5)", "valence_spin_splitting_meV": 0, "valence_spin_splitting_coefficient_α_eV_Å": 0, "conduction_spin_splitting_meV": 0, "conduction_spin_splitting_coefficient_α_eV_Å": 0}, "structure": {"cell": {"a": 15.815, "b": 5.339, "c": 9.008, "beta": 122.59}, "sites": [["Cs", "4i", 0.0776, 0, 0.3145], ["As", "4i", 0.3092, 0, 0.894], ["I", "4i", 0.3472, 0, 0.293], ["F", "4i", 0.3076, 0, 0.6932], ["F", "8j", 0.0974, 0.2654, 0.0198]], "relaxed_in": "r²SCAN", "starting_structure": "a guess, made by putting other elements into another crystal's structure, and relaxing or resizing it with learned potentials"}, "ground_state": {"method": "r²SCAN", "program": "dft", "energy_above_hull_meV_per_atom": 0, "magnetic_order": "none"}, "notes_on_the_results": {"notes": ["Without the coupling, neither edge is a threefold level that lies clear of the other bands, so no split-off energy is given.", "The remaining notes are on the crystal's structure and ground state.", "The crystal's relaxation moved far from the starting structure.", "The crystal's relaxation began in space group P-1 with 12 atoms in the primitive cell, and ended within 0.03 Å of the higher symmetry of space group C2/m."]}, "run_times": {"this_property": ["r²SCAN+SOC single point with band energies (12 atoms, 36 k-points, with a search for the band edges over many further k-points): 8 s on 16 vCPUs (AMD EPYC)."]}}